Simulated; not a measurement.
{"formula": "CsOH", "space_group": "Cmc2_1", "property": "relaxed structure and ground state", "method": {"name": "r²SCAN+D3", "program": "dft", "in_general": "The crystal is relaxed with density functional theory in a plane-wave PAW code, using r²SCAN+D3, with spin. That is r²SCAN, a meta-GGA functional, with the D3(BJ) correction for dispersion forces. DFT starts from a learned potential's guess (PET-MAD or PET-OMat) where that lies near the starting structure, and from the starting structure too where the guess goes far. A few collinear magnetic orders are tried wherever a moment survives, and the relaxation keeps the starting symmetry unless such an order lowers it. All this is at 0 K, for perfectly ordered crystals, without zero-point energy, spin–orbit coupling or a Hubbard U. D3 adds an attraction between pairs of atoms, whose strength goes by their elements and their numbers of neighbours. It is used with Becke–Johnson damping and without its three-body term. D4 has one, but its pair terms differ too, since they depend on charges and have other fitted numbers. In the binding between layers, chains or molecules, that difference outweighed the triples in about half of 38 crystals that we compared. For some elements the pairs' strength can change abruptly with the number of neighbours, which put steps of up to 75 meV per atom in the energies of their measured crystals as we scaled the cells. Such steps turned up with Cr, Mn, Fe, Co, Ni, Ge, Mo, Tc, Ru, Pd, In, Sn, W, Re, Tl and Pb, though seldom with some of them.", "caveats": ["At room temperature it is in Cmcm, with each H in one of two places at random. This is an ordered model of it."]}, "values": {"volume_Å3_per_atom": 18.14, "density_g_per_cm3": 4.57, "formation_energy_eV_per_atom": -1.451, "band_gap_eV": 4.5, "least_direct_gap_eV": 4.57, "magnetic_order": "none"}, "structure": {"cell": {"a": 4.306, "b": 11.342, "c": 4.458}, "sites": [["Cs", "4a", 0, 0.139, 0], ["O", "4a", 0, 0.407, 0.0289], ["H", "4a", 0, 0.4664, 0.872]], "relaxed_in": "r²SCAN+D3", "starting_structure": "a calculated one from the Materials Project", "before_relaxation": {"space_group": "Cmc2_1", "cell": {"a": 4.322, "b": 11.383, "c": 4.504}, "sites": [["Cs", "4a", 0, 0.1384, 0], ["O", "4a", 0, 0.4083, 0.0287], ["H", "4a", 0, 0.467, 0.8709]]}}, "notes_on_the_results": {"notes": ["Relaxed CsOH: space group Cmc2_1, 6 atoms in the primitive cell, 18.14 Å³ per atom, 4.57 g/cm³", "Neighbours: Cs has 7 O at 3.04 to 3.40 Å. O has 1 H at 0.97 Å and 7 Cs at 3.04 to 3.40 Å. H has 1 O at 0.97 Å, and faces 1 O at 2.10 Å (O–H···O 179°). The shortest Cs–Cs distance is 3.86 Å.", "Formation energy: −1.451 eV per atom, from bcc Cs (space group Im-3m), O₂ molecules and H₂ molecules.", "Magnetism: no moments survive from a start with parallel spins.", "Band gap (r²SCAN+D3): 4.50 eV, indirect, from Γ to the zone-boundary point k = (0, 1, 0). The least direct gap is 4.57 eV, at the zone-boundary point k = (0, 1, 0). Here k is in the reciprocal axes of the conventional cell."]}, "run_times": {"this_calculation": ["r²SCAN+D3 single point, 2 runs (6 atoms): 8 s (96 k-points, spin-polarised) and 10 s (420 k-points) on 4 vCPUs (Intel Xeon).", "r²SCAN+D3 relaxation (6 atoms, 96 k-points, 7 steps): 10 s on 4 vCPUs (Intel Xeon).", "r²SCAN+D3 single point with band energies, 2 runs (6 atoms, 96 k-points): 6 s (bands at 23 k-points) and 10 s (bands at 104 k-points) on 4 vCPUs (Intel Xeon).", "s-dftd3, D3 dispersion energies at several volumes (6 atoms): 1 s on 4 vCPUs (AMD EPYC).", "Together these used 3.0 vCPU-minutes."]}}